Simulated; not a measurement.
{"formula": "CoTcF6", "space_group": "R-3", "property": "band gap", "method": {"name": "HSE06, without phonons or spin–orbit coupling", "program": "dft", "known_error": "In our tests on 44 magnetic insulators of 3d metals, HSE06 missed the measured gap, mostly an edge of absorption, by 0.7 eV on average, and was usually too wide."}, "notes": ["The least direct gap is taken within one spin.", "Excitations within a partly filled d shell can absorb light far below this gap.", "An atomic sphere holds only a third to three quarters of a 4d or 5d ion's spin.", "Coordinates of k are in the reciprocal axes of the conventional cell.", "The remaining notes are on the crystal's structure and ground state.", "r²SCAN+U can choose the wrong magnetic order, or give one to a crystal that really has none."], "values": {"band_gap_eV": 3.77, "gap_type": "between opposite spins", "valence_top_at": "Γ", "conduction_bottom_at": "zone-boundary point k = (0, 0.5, 1)", "least_direct_gap_eV": 4.76, "least_direct_gap_at": "zone-boundary point k = (0, 0.5, 1)", "sizes_of_the_largest_moments_within_atomic_spheres_μB": {"Co": 2.65, "Tc": 1.77}}, "structure": {"cell": {"a": 5.14, "c": 13.727}, "sites": [["Co", "3a", 0, 0, 0], ["Tc", "3b", 0, 0, 0.5], ["F", "18f", 0.0099, 0.3759, 0.2486]], "relaxed_in": "r²SCAN+U (U = 2.3 eV on Co)", "starting_structure": "a calculated one from the Alexandria database"}, "ground_state": {"method": "r²SCAN+U", "program": "dft", "energy_above_hull_meV_per_atom": 0, "band_gap_eV": 2.56, "magnetic_order": "ferrimagnetic"}, "notes_on_the_results": {"notes": ["The valence top is in the spin of the negative moments, and the conduction bottom in the other."]}, "run_times": {"this_property": ["HSE06 single point (8 atoms, 4×4×4 k-mesh, spin-polarised): 10 s on 16 vCPUs (AMD EPYC)."]}}